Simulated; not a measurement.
{"formula": "La3MgIn", "space_group": "C2/m", "property": "relaxed structure and formation energy", "method": {"name": "r²SCAN", "program": "dft", "known_error": "On alloys and other crystals with few anions or none in our tests, it missed measured formation enthalpies by 0.05 eV per atom and volumes by 1.5% on average. Its competing phases and elements may have used any of our builds. Put on one zero, their energies agreed within 0.13 meV per atom in nine of ten, but about one magnetic run in fifty ended in another state."}, "notes": ["A learned potential took the relaxation's first steps, and DFT finished it. No distortion of lower symmetry was looked for, except any that an order of spins or orbitals brings, so the crystal may be unstable against one.", "The hull is built from a list of measured and predicted phases of these elements, in the same method. Most of those were relaxed by a learned potential and then loosely by DFT, which in a few left the potential's cell as it was.", "The states at the Fermi level are averaged over about 0.1 eV.", "A label such as La1 counts that element's sites, in the structure's order.", "The formation energy is relative to double hcp La, hcp Mg and tetragonal In.", "Our list of phases has no other structure of this formula, so none was compared.", "r²SCAN can give a metal moments that are too large, or that the real one lacks, and can choose the wrong order."], "caution": "Some of these results are doubtful; see the notes after them.", "values": {"formation_energy_eV_per_atom": -0.276, "energy_above_hull_meV_per_atom": 76, "cohesive_energy_eV_per_atom": 3.46, "band_gap_eV": 0.0, "states_at_fermi_level_per_eV_per_atom": 0.75, "unenhanced_sommerfeld_coefficient_mJ_per_K2_per_mol_of_atoms": 1.77, "density_g_per_cm3": 5.67, "volume_Å3_per_atom": 32.57, "magnetic_order": "antiferromagnetic", "kind_of_order_is_decided_in_this_method": true, "net_moment_μB_per_formula_unit": 0.0, "dimensions_of_bonding": 3, "is_polar": false, "nearest_neighbours_Å": {"In–In": 2.94, "Mg–In": 3.12, "La–In": 3.34, "La–La": 3.38}, "neighbours": {"La1": "2 In at 3.34 Å, 6 La at 3.38 to 3.81 Å and 4 Mg (2 at 3.49 and 2 at 3.62 Å) [anticuboctahedron]", "La2": "4 In (2 at 3.42 and 2 at 3.47 Å), 3 Mg (2 at 3.51 and 1 at 4.16 Å) and 6 La (2 at 3.80, 2 at 3.81 and 2 at 4.06 Å)", "La3": "9 La at 3.38 to 3.86 Å, 2 Mg at 3.44 Å and 1 In at 3.47 Å [cuboctahedron]", "Mg": "1 In at 3.12 Å, 9 La (8 at 3.44 to 3.62 and 1 at 4.16 Å) and 2 Mg at 3.81 Å [anticuboctahedron]", "In": "1 In at 2.94 Å, 1 Mg at 3.12 Å and 7 La (2 at 3.34, 2 at 3.42 and 3 at 3.47 Å)"}, "lowest_mixture_of_other_formulas": [{"formula": "La3In", "space_group": "P6_3/mmc", "share_of_atoms": 0.64, "formation_energy_eV_per_atom": -0.392, "structure_is_by_analogy": true}, {"formula": "LaMg2", "space_group": "Fd-3m", "share_of_atoms": 0.24, "formation_energy_eV_per_atom": -0.15, "structure_is_by_analogy": true}, {"formula": "LaMgIn", "space_group": "P-62m", "share_of_atoms": 0.12, "formation_energy_eV_per_atom": -0.542, "structure_is_by_analogy": true}], "energy_above_that_mixture_meV_per_atom": 76}, "structure": {"cell": {"a": 17.024, "b": 3.815, "c": 10.666, "beta": 109.85}, "sites": [["La", "4i", 0.0719, 0, 0.4185], ["La", "4i", 0.1475, 0, 0.0122], ["La", "4i", 0.2609, 0, 0.6626], ["Mg", "4i", 0.3915, 0, 0.2786], ["In", "4i", 0.4711, 0, 0.8537]], "relaxed_in": "r²SCAN", "before_relaxation": {"source": "a calculated one from the Alexandria database", "space_group": "C2/m", "cell": {"a": 17.084, "b": 3.689, "c": 10.845, "beta": 111.13}, "sites": [["La", "4i", 0.0723, 0, 0.4215], ["La", "4i", 0.1492, 0, 0.0212], ["La", "4i", 0.2624, 0, 0.6568], ["Mg", "4i", 0.3856, 0, 0.2701], ["In", "4i", 0.4724, 0, 0.8519]]}}, "notes_on_the_results": {"notes": ["The La₃In in the mixture lies 6 meV per atom below a measured form, which is in space group Pm-3m (COD 1538828).", "In its magnetic order, a distortion strains the crystal by up to 0.3% and shifts atoms by up to 0.01 Å, which is averaged out in the structure that is given."]}, "run_times": {"relaxation_and_ground_state": ["The learned potential PET-MAD, first guess at the structure, which DFT may not use (10 atoms): 10 s on 4 vCPUs (AMD EPYC).", "r²SCAN single point, 2 runs (10 atoms): 27 s (120 k-points, light settings) and 66 s (36 k-points, spin-polarised) on 4 vCPUs (Intel Xeon).", "r²SCAN single point, 12 runs (spin-polarised): from 24 s (10 atoms, 120 k-points, light settings) to 6.3 min (20 atoms, 200 k-points) on 16 vCPUs (Intel Xeon), summing to 19 min.", "r²SCAN relaxation, 2 runs (spin-polarised): 46 s (10 atoms, 120 k-points, 8 steps) and 4.0 min (20 atoms, 72 k-points, 6 steps) on 16 vCPUs.", "r²SCAN single point with band energies (20 atoms, 200 k-points, bands at 224 k-points, spin-polarised): 4.2 min on 16 vCPUs (Intel Xeon).", "Together these used 7.4 vCPU-hours."]}}